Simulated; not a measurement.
{"formula": "Cu2GeTe2", "space_group": "C2/c", "property": "orbital make-up of the electronic states", "method": {"name": "r²SCAN+rVV10, with Löwdin's projections of the states", "program": "our DFT code", "known_error": "In our tests on 61 crystals, our DFT code and VASP agreed within 0.05 eV on a centre and 1 point on a share nine times in ten, but another choice of orbitals often changes a share by 10 to 60% of itself, and typically moves a centre by 0.1 eV, or by 0.3 for an early metal's d and 0.7 for a metal's p."}, "notes": ["Our DFT code projects the states on free atoms' orbitals, made orthogonal by Löwdin's method, and our own script averages over energy, so counts and shares are approximate.", "A shell's centre is the mean energy of the middle 80% of its filled states, over all its element's atoms, and its marks are the means around their 10% and 90% points. Its count includes its share of the bonds, so a formally empty shell has one too.", "Energies are from the Fermi level, and states are counted down to −12 eV, or −17 for Ge 4s, Ge 4p, Te 5s and Te 5p. A shell may have gaps between its marks, so its centre is a mean and needn't be a level. Weight in a distant band can pull a mark far out, and the centre too.", "Densities of states are of both spins, and are converged to about 5%, except beside narrow peaks and in dips. Those at the Fermi level are averaged over about 0.1 eV, so beside a steep edge they take in its tail.", "The rest of the states lies in shells that aren't named, such as most elements' outer s, or in no orbital, as between the atoms. Most metals' empty p shells aren't projected on, so their neighbours' counts and shares take in part of that weight.", "These states are calculated without spin–orbit coupling, which would split Te 5p.", "The remaining notes are on the crystal's structure and ground state.", "r²SCAN+rVV10 puts Cu's and Ag's filled d levels too high, so such a compound's gap is typically 0.6 to 1.1 eV too narrow, and can close."], "structure": {"cell": {"a": 8.145, "b": 12.682, "c": 5.893, "beta": 128.71}, "sites": [["Cu", "8f", 0.1797, 0.0223, 0.0855], ["Ge", "4e", 0, 0.4043, 0.25], ["Te", "4e", 0, 0.1389, 0.25], ["Te", "4e", 0, 0.6314, 0.25]], "relaxed_in": "r²SCAN+rVV10", "starting_structure": "a calculated one from the Alexandria database"}, "values": {"filled_shells": {"Cu 3d": {"electrons_per_atom": 9.7, "centre_eV": -3.38, "lower_mark_eV": -4.6, "upper_mark_eV": -2.3}, "Ge 4s": {"electrons_per_atom": 1.9, "centre_eV": -7.95, "lower_mark_eV": -11.5, "upper_mark_eV": -1.9}, "Ge 4p": {"electrons_per_atom": 2.3, "centre_eV": null, "lower_mark_eV": null, "upper_mark_eV": -1.8}, "Te 5s": {"electrons_per_atom": 1.8, "centre_eV": -11.93, "lower_mark_eV": -13.2, "upper_mark_eV": -6.5}, "Te 5p": {"electrons_per_atom": 4.4, "centre_eV": -3.61, "lower_mark_eV": -6.5, "upper_mark_eV": -1.2}}, "states_at_the_fermi_level_per_eV_per_atom": 0.014, "mean_states_per_eV_per_atom_in_ranges_from_the_fermi_level": {"−1.5 to 0 eV": 0.29, "−0.3 to 0 eV": 0.032, "0 to 0.3 eV": 0.054, "0 to 1.5 eV": 0.37}, "shares_at_the_fermi_level_percent": {"Te 5p": 53, "Cu 3d": 21, "Ge 4p": 17, "Te 5s": 3, "Ge 4s": 1, "the rest": 5}, "states_at_the_fermi_level_per_eV_per_atom_of_its_element": {"Cu 3d": 0.007, "Ge 4s": 0.0, "Ge 4p": 0.012, "Te 5s": 0.001, "Te 5p": 0.019}}, "ground_state": {"method": "r²SCAN+rVV10", "program": "our DFT code", "energy_above_hull_meV_per_atom": 133, "magnetic_order": "none"}, "notes_on_the_results": {"notes": ["Part of Ge 4p lies far down, among the s bands, which pull its lower mark down to −10.3 eV, and can pull its centre too, which comes out at −4.44 eV, so neither is given as a value.", "Within 1.5 eV of the Fermi level the density of states, per eV and atom and averaged over about 0.1 eV, is highest (0.58) at +1.35 eV. Within 1.5 eV of the Fermi level it is lowest (0.011) at +0.05 eV."]}, "run_times": {"this_property": ["Our DFT code, r²SCAN+rVV10 single point with density of states (10 atoms, 7×7×7 k-mesh, 13×13×13 k-mesh for the density of states): 89 s on 16 vCPUs (Intel Xeon)."]}}